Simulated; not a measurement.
{"formula": "LiI", "space_group": "Fm-3m", "property": "relaxed structure and ground state", "method": {"name": "SCAN", "program": "VASP 6.6.1", "in_general": "The crystal is relaxed with density functional theory in VASP, a plane-wave PAW code, using SCAN, a meta-GGA functional, with spin. DFT starts from a learned potential's guess (PET-MAD or PET-OMat) where that lies near the starting structure, and from the starting structure too where the guess goes far. A few collinear magnetic orders are tried wherever a moment survives, and the relaxation keeps the starting symmetry unless such an order lowers it. All this is at 0 K, for perfectly ordered crystals, without zero-point energy, spin–orbit coupling, a Hubbard U or long-range dispersion forces. VASP gives the energies, forces and stresses, and our own optimiser moves the atoms and the cell, with the stress corrected for the finite cutoff.", "caveats": ["Spin–orbit coupling, which is left out, may narrow this gap. In our tests on 207 iodides, pooled over methods from PBE and r²SCAN to hybrids and G₀W₀, it took 0.2 eV off the gap in the median, and up to 0.5."]}, "values": {"volume_Å3_per_atom": 27.01, "density_g_per_cm3": 4.11, "formation_energy_eV_per_atom": -1.345, "band_gap_eV": 5.01, "least_direct_gap_eV": 5.14, "magnetic_order": "none"}, "structure": {"cell": {"a": 6.001}, "sites": [["Li", "4a", 0, 0, 0], ["I", "4b", 0.5, 0.5, 0.5]], "relaxed_in": "SCAN", "starting_structure": "a measured one from the Crystallography Open Database", "before_relaxation": {"space_group": "Fm-3m", "cell": {"a": 6}, "sites": [["Li", "4a", 0, 0, 0], ["I", "4b", 0.5, 0.5, 0.5]]}}, "measured": ["Measured at an unlisted temperature: a = 6.000 Å (Wyckoff, Crystal Structures, volume 1, 1963; COD 9008669). The relaxed volume is 0.1% larger."], "notes_on_the_results": {"notes": ["Relaxed LiI: space group Fm-3m, 2 atoms in the primitive cell, 27.01 Å³ per atom, 4.11 g/cm³", "Neighbours: Li has 6 I at 3.00 Å [LiI₆ octahedron]. I has 6 Li at 3.00 Å.", "Formation energy: −1.345 eV per atom, from bcc Li (space group Im-3m) and solid I₂ (space group Cmce).", "Magnetism: no moments survive from a start with parallel spins.", "Band gap (SCAN): 5.01 eV, indirect, from a point near k = (0.17, 0.17, 0) to X. The least direct gap is 5.14 eV, at Γ. Spin–orbit coupling, which is left out, may narrow this gap. In our tests on 207 iodides, pooled over methods from PBE and r²SCAN to hybrids and G₀W₀, it took 0.2 eV off the gap in the median, and up to 0.5. Here k is in the reciprocal axes of the conventional cell."]}, "run_times": {"this_calculation": ["VASP, SCAN single point, 2 runs (2 atoms): 28 s (5×5×5 k-mesh, spin-polarised, light settings) and 37 s (7×7×7 k-mesh) on 4 vCPUs (AMD EPYC).", "The learned potential PET-OMat, finite-difference Hessian to precondition DFT's relaxation (2 atoms): 8 s on 4 vCPUs (Intel Xeon).", "VASP, SCAN relaxation (2 atoms, 5×5×5 k-mesh, 3 steps): 68 s on 4 vCPUs (AMD EPYC).", "VASP, SCAN single point with band energies (2 atoms, 6×6×6 k-mesh, bands at 61 k-points): 95 s on 4 vCPUs (AMD EPYC).", "Together these used 16 vCPU-minutes."]}}